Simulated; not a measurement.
{"material": "amorphous SiO₂/largely crystalline HfO₂ with an oxide layer of 75% Zr and 25% Ti", "family": "dipole layers between amorphous silica and largely crystalline hafnia", "design": {"dopant": "Zr", "codopant": "Ti", "share": 25}, "added_cations_1e14_per_cm2": {"Ti": 1.81, "Zr": 5.44}, "method": "Learned potentials made this structure. NEP89 quenched the two films, and PET-MAD relaxed them, and then, with every mass set to 25 u, melted the middle of the stack at 5000 K, held it at 3200 K for 4.5 ps, cooled it to 1400 K in 9 ps and then to 100 K, and relaxed it. r²SCAN at 500 eV (PAW, Γ point, dipole correction) then relaxed it for up to 12 steps, towards 0.12 eV/Å. Atoms tagged 0 stayed where the potentials put them, and those tagged 2 moved as one body. The undoped stacks' and crystalline oxides' values were calculated beforehand in the DFT code, with the same PAW files. A threshold shift is the vacuum step of a blank, which is the same stack with a layer of HfO₂, less this stack's.", "check_against_measurements": "This method missed its check: for six elements, differences between mean shifts were 0.32 V off, where 0.25 was allowed and predicting no change gives 0.44. That supports a large change's direction, and not its size. The other quantities are unchecked. Measured with Ti alone, in other stacks: about +0.25 V for 1 nm of its oxide (Maeng et al., Applied Physics Letters 96, 082905, 2010). No measured shift was compared for Zr.", "limits": "There is no silicon channel, gate metal or fixed charge, and the layer was put at the interface by hand. The potentials have no explicit long-range electrostatics. PET-MAD's energies favour large dipoles more than r²SCAN's do, so it probably exaggerates differences between layers. The slab's free faces can set its gap. The melt's height is fixed by an assumed volume for each oxide, which the added thickness mostly repeats.", "note": "This is one small glass. Its step scatters from glass to glass by 0.6 to 1.2 V, depending on the layer, so only the mean of many is a prediction. A state's shares are as the DFT code divides it among the atoms, and another division would give other shares.", "zero_of_the_shifts": "The blank only adds HfO₂ to HfO₂, which should shift nothing, yet its vacuum step lies 0.26 ± 0.05 V from that of the stack with no layer, for an unknown cause. So the zero of these shifts is unsure by about that much, and those from the blank were mostly more negative than the measured ones. This layer's mean shift is negative from the blank and positive from the stack with no layer, so the calculation doesn't show which way it moves a threshold.", "threshold_shift_of_all_cells_V": {"mean": -0.047, "standard_error": 0.061, "cells": 127, "mean_from_the_stack_with_no_layer": 0.218}, "r2SCAN": {"vacuum_step_hafnia_less_silica_eV": -0.721, "slab_gap_eV": 2.367, "highest_filled_state_shares": {"Si": 0.0, "O": 0.94, "Hf": 0.06, "Zr": 0.0, "Ti": 0.0}, "lowest_empty_state_shares": {"Si": 0.01, "O": 0.2, "Hf": 0.01, "Zr": 0.01, "Ti": 0.76}, "threshold_shift_V": -1.421, "largest_force_left_eV_per_angstrom": 0.06, "dopants": {"Ti": {"effective_coordination_number": 4.23, "oxygen_bond_angstrom": 1.859, "share_of_its_oxygens_on_Si": 0.67, "share_of_its_oxygens_on_Hf": 0.33}, "Zr": {"effective_coordination_number": 5.18, "oxygen_bond_angstrom": 2.063, "share_of_its_oxygens_on_Si": 0.43, "share_of_its_oxygens_on_Hf": 0.63}}, "Si_O_Si_bridges": 38, "oxygens_on_one_Si": 20, "O_O_bonds": 0}, "structure_from_the_learned_potentials": {"cell_angstrom": [10.5, 10.5, 29.0], "elements": "Si Si O O O Si O Si Si O O Si O O Si O O O O O O Si O O Si Si Si Si O O O Si O O O O Si O Si O O O O O Si O O O Si O O Si O Si O O Si O O O Si O Si O O O O O Si O Si O Hf O Hf O O O O O O O O O Hf Hf Hf Hf O O O O O O O Hf Hf Hf O O O O O Hf Hf O O O O Hf O Hf O O O Hf O Hf Hf O Hf O O Hf O O O O Hf Hf Hf O Hf O O O O O Hf O Hf O O O O O O O Zr O O O Zr O Zr Zr Ti O Ti O O O Zr O O O Zr O", "tags": "110100111011100001001011010000100110001000000011011111000101111100111011111111111121212121222112112221222221222212122122121212212121112121111222111111111111111111111111", "positions_angstrom": [[6.825, 1.264, 17.303], [5.653, 7.466, 9.386], [6.332, 1.3, 5.085], [4.177, 4.702, 15.083], [5.314, 8.679, 8.292], [4.929, 1.329, 5.939], [7.992, 1.061, 13.155], [7.589, 3.627, 10.366], [1.249, 3.955, 10.015], [9.841, 3.925, 6.812], [5.998, 3.34, 10.446], [8.944, 8.067, 12.892], [5.63, 2.961, 13.658], [1.359, 10.039, 5.332], [8.41, 9.022, 7.279], [3.289, 8.158, 5.512], [5.456, 6.79, 6.308], [9.012, 3.462, 13.429], [3.045, 9.826, 7.524], [9.927, 9.384, 6.85], [4.408, 6.54, 9.899], [8.284, 3.799, 7.274], [2.54, 3.29, 10.789], [4.836, 1.243, 12.006], [10.483, 0.13, 5.977], [3.906, 0.051, 11.391], [7.74, 1.018, 5.859], [6.879, 6.454, 7.003], [4.402, 2.863, 6.019], [0.426, 1.409, 6.847], [2.343, 5.37, 16.564], [3.821, 6.833, 6.291], [3.861, 0.31, 5.248], [6.674, 5.258, 14.773], [2.419, 2.658, 16.381], [8.003, 7.577, 6.674], [0.567, 2.962, 7.238], [3.082, 6.84, 7.769], [9.359, 5.725, 11.159], [7.867, 2.301, 6.846], [8.279, 9.181, 8.871], [9.19, 0.723, 5.106], [6.716, 6.516, 8.622], [3.444, 5.372, 5.664], [4.472, 10.071, 8.298], [1.948, 3.514, 6.664], [9.76, 2.231, 15.63], [4.051, 0.099, 9.771], [2.856, 9.693, 5.894], [4.36, 9.08, 11.812], [8.5, 2.426, 11.019], [3.342, 5.772, 8.91], [9.137, 6.869, 9.987], [9.661, 3.634, 14.883], [8.104, 3.951, 8.865], [0.556, 2.949, 8.856], [3.469, 4.04, 6.614], [2.513, 2.668, 13.541], [7.447, 10.14, 6.641], [9.573, 6.584, 12.523], [9.062, 2.1, 12.502], [0.024, 4.602, 10.911], [5.448, 4.56, 14.032], [10.004, 8.909, 13.727], [3.98, 4.497, 8.119], [5.157, 0.792, 7.472], [10.257, 9.902, 16.417], [8.778, 8.942, 11.509], [1.637, 1.318, 13.093], [7.414, 4.981, 6.578], [8.24, 8.225, 10.18], [2.406, 0.403, 11.996], [7.619, 6.421, 19.849], [0.685, 4.317, 14.813], [9.337, 8.916, 18.076], [7.736, 2.473, 17.995], [9.865, 10.337, 19.268], [0.358, 5.038, 18.133], [7.609, 7.743, 18.267], [0.449, 2.515, 18.079], [4.852, 4.993, 12.581], [9.678, 2.584, 20.236], [2.39, 9.49, 23.906], [5.825, 7.666, 20.204], [2.388, 2.806, 22.381], [0.797, 1.241, 16.435], [5.888, 8.055, 22.387], [3.746, 6.95, 16.115], [4.138, 6.652, 21.901], [5.621, 2.593, 20.28], [9.39, 9.487, 23.911], [7.638, 9.174, 22.094], [2.388, 1.43, 23.853], [9.37, 7.773, 20.143], [2.587, 8.586, 16.407], [4.14, 0.141, 23.478], [2.482, 9.017, 18.554], [9.309, 3.658, 18.675], [2.389, 6.681, 23.856], [0.638, 9.174, 22.091], [0.641, 6.653, 21.9], [0.625, 7.781, 18.156], [0.638, 3.924, 22.088], [5.888, 2.807, 22.381], [7.64, 0.14, 23.479], [2.386, 4.239, 23.908], [7.637, 6.654, 21.9], [5.356, 1.778, 17.894], [4.137, 1.403, 21.897], [7.639, 5.39, 23.48], [0.641, 1.402, 21.895], [9.389, 2.806, 22.381], [3.992, 7.43, 18.286], [5.89, 4.235, 23.91], [4.199, 7.426, 14.262], [4.138, 5.39, 23.482], [7.64, 1.402, 21.896], [5.837, 8.945, 18.602], [0.639, 5.39, 23.479], [9.389, 6.677, 23.854], [0.792, 1.119, 19.764], [4.139, 3.924, 22.093], [5.936, 5.213, 20.09], [9.389, 8.056, 22.385], [2.495, 10.421, 20.158], [4.142, 9.177, 22.09], [9.389, 1.426, 23.85], [2.508, 2.526, 19.845], [2.39, 8.057, 22.384], [4.338, 0.948, 19.782], [0.64, 0.141, 23.477], [1.233, 7.032, 14.846], [4.118, 6.191, 19.863], [7.506, 5.09, 18.045], [5.888, 9.484, 23.915], [7.494, 7.852, 13.582], [9.389, 4.237, 23.908], [1.621, 0.292, 17.93], [7.463, 6.299, 16.329], [2.253, 5.258, 19.859], [0.532, 6.496, 19.809], [5.89, 1.424, 23.848], [7.639, 3.924, 22.091], [5.886, 6.676, 23.856], [6.81, 1.501, 15.701], [4.192, 4.54, 18.316], [4.192, 10.009, 18.18], [1.505, 0.475, 14.534], [2.217, 3.906, 18.347], [2.31, 7.738, 20.23], [5.838, 10.251, 20.061], [7.279, 10.236, 17.66], [0.304, 5.994, 16.208], [1.911, 5.358, 9.48], [4.436, 3.225, 11.646], [5.536, 8.336, 13.228], [6.373, 1.21, 13.969], [9.228, 7.337, 16.325], [2.526, 3.84, 15.061], [5.634, 10.09, 14.107], [5.741, 7.255, 16.484], [9.271, 5.221, 20.008], [0.923, 8.967, 15.049], [0.129, 1.625, 12.549], [7.935, 4.949, 11.242], [9.054, 4.776, 15.876], [5.96, 3.665, 18.706], [6.616, 7.993, 10.601]]}, "structure_after_r2SCAN": {"cell_angstrom": [10.5, 10.5, 29.0], "elements": "Si Si O O O Si O Si Si O O Si O O Si O O O O O O Si O O Si Si Si Si O O O Si O O O O Si O Si O O O O O Si O O O Si O O Si O Si O O Si O O O Si O Si O O O O O Si O Si O Hf O Hf O O O O O O O O O Hf Hf Hf Hf O O O O O O O Hf Hf Hf O O O O O Hf Hf O O O O Hf O Hf O O O Hf O Hf Hf O Hf O O Hf O O O O Hf Hf Hf O Hf O O O O O Hf O Hf O O O O O O O Zr O O O Zr O Zr Zr Ti O Ti O O O Zr O O O Zr O", "tags": "110100111011100001001011010000100110001000000011011111000101111100111011111111111121212121222112112221222221222212122122121212212121112121111222111111111111111111111111", "positions_angstrom": [[6.734, 0.925, 17.212], [5.648, 7.464, 9.382], [6.332, 1.3, 5.085], [4.082, 4.602, 15.022], [5.314, 8.679, 8.292], [4.929, 1.329, 5.939], [7.886, 0.91, 13.04], [7.586, 3.562, 10.354], [1.248, 3.937, 10.018], [9.841, 3.925, 6.812], [6.002, 3.23, 10.44], [8.915, 8.0, 12.858], [5.499, 2.826, 13.651], [1.359, 10.039, 5.332], [8.41, 9.022, 7.279], [3.289, 8.158, 5.512], [5.456, 6.79, 6.308], [8.93, 3.273, 13.445], [3.045, 9.826, 7.524], [9.927, 9.384, 6.85], [4.409, 6.532, 9.893], [8.284, 3.799, 7.274], [2.526, 3.244, 10.779], [4.826, 1.104, 12.031], [10.483, 0.13, 5.977], [3.876, -0.053, 11.377], [7.74, 1.018, 5.859], [6.879, 6.454, 7.003], [4.402, 2.863, 6.019], [0.426, 1.409, 6.847], [2.26, 5.108, 16.557], [3.821, 6.833, 6.291], [3.861, 0.31, 5.248], [6.607, 5.101, 14.729], [2.344, 2.416, 16.323], [8.003, 7.577, 6.674], [0.567, 2.962, 7.238], [3.082, 6.84, 7.769], [9.329, 5.674, 11.131], [7.867, 2.301, 6.846], [8.279, 9.181, 8.871], [9.19, 0.723, 5.106], [6.716, 6.516, 8.622], [3.444, 5.372, 5.664], [4.472, 10.071, 8.298], [1.948, 3.514, 6.664], [9.72, 1.946, 15.595], [4.056, 0.092, 9.768], [2.856, 9.693, 5.894], [4.276, 8.95, 11.757], [8.51, 2.357, 10.977], [3.338, 5.77, 8.913], [9.097, 6.818, 9.957], [9.589, 3.375, 14.904], [8.104, 3.951, 8.865], [0.556, 2.949, 8.856], [3.469, 4.04, 6.614], [2.427, 2.518, 13.513], [7.447, 10.14, 6.641], [9.547, 6.525, 12.488], [9.0, 1.95, 12.467], [0.014, 4.575, 10.898], [5.369, 4.429, 13.995], [9.978, 8.805, 13.717], [3.98, 4.497, 8.119], [5.157, 0.792, 7.472], [10.314, 9.556, 16.354], [8.804, 8.897, 11.483], [1.58, 1.163, 13.063], [7.414, 4.981, 6.578], [8.237, 8.197, 10.163], [2.366, 0.313, 11.926], [7.536, 6.033, 19.808], [0.599, 4.075, 14.824], [9.285, 8.538, 17.965], [7.649, 2.105, 17.947], [9.888, 9.925, 19.148], [0.28, 4.659, 18.102], [7.562, 7.377, 18.233], [0.376, 2.156, 18.042], [4.832, 4.875, 12.524], [9.592, 2.172, 20.176], [2.299, 9.064, 23.856], [5.734, 7.268, 20.124], [2.297, 2.38, 22.33], [0.766, 0.935, 16.39], [5.796, 7.629, 22.336], [3.709, 6.657, 16.082], [4.047, 6.226, 21.85], [5.515, 2.191, 20.23], [9.298, 9.06, 23.86], [7.546, 8.748, 22.043], [2.296, 1.004, 23.803], [9.303, 7.372, 20.088], [2.527, 8.279, 16.364], [4.049, -0.285, 23.428], [2.382, 8.661, 18.499], [9.229, 3.272, 18.635], [2.297, 6.254, 23.805], [0.547, 8.747, 22.04], [0.55, 6.226, 21.849], [0.537, 7.341, 18.037], [0.547, 3.497, 22.037], [5.797, 2.381, 22.33], [7.548, -0.287, 23.429], [2.295, 3.812, 23.857], [7.545, 6.228, 21.85], [5.267, 1.401, 17.824], [4.046, 0.976, 21.846], [7.548, 4.964, 23.429], [0.55, 0.976, 21.844], [9.297, 2.38, 22.33], [3.853, 7.037, 18.233], [5.798, 3.809, 23.859], [4.169, 7.285, 14.251], [4.047, 4.964, 23.431], [7.548, 0.976, 21.846], [5.775, 8.569, 18.524], [0.548, 4.963, 23.428], [9.298, 6.251, 23.803], [0.735, 0.757, 19.718], [4.048, 3.498, 22.042], [5.85, 4.808, 20.065], [9.297, 7.63, 22.334], [2.412, 10.024, 20.118], [4.05, 8.75, 22.039], [9.297, 1.0, 23.799], [2.424, 2.153, 19.808], [2.298, 7.63, 22.333], [4.261, 0.543, 19.732], [0.548, -0.285, 23.426], [1.116, 6.749, 14.798], [4.04, 5.796, 19.808], [7.398, 4.734, 18.019], [5.797, 9.058, 23.864], [7.446, 7.776, 13.492], [9.298, 3.81, 23.857], [1.647, 0.017, 17.873], [7.388, 6.006, 16.361], [2.174, 4.872, 19.832], [0.452, 6.102, 19.766], [5.798, 0.998, 23.797], [7.548, 3.498, 22.04], [5.794, 6.249, 23.805], [6.727, 1.265, 15.624], [4.109, 4.166, 18.271], [4.115, 9.605, 18.144], [1.507, 0.273, 14.471], [2.134, 3.541, 18.314], [2.184, 7.358, 20.17], [5.782, 9.873, 19.984], [7.187, 9.887, 17.531], [0.229, 5.757, 16.236], [1.916, 5.341, 9.487], [4.423, 3.102, 11.623], [5.479, 8.166, 13.156], [6.273, 1.04, 13.879], [9.107, 7.06, 16.253], [2.435, 3.653, 15.054], [5.554, 9.918, 14.032], [5.675, 7.014, 16.52], [9.178, 4.818, 19.967], [0.985, 8.7, 14.94], [0.064, 1.458, 12.533], [7.916, 4.88, 11.242], [8.976, 4.495, 15.913], [5.871, 3.282, 18.678], [6.61, 7.987, 10.594]]}, "run_times": ["melt and quench of 2 cells with the learned potential PET-MAD, 64 runs (168 atoms): 2,771 to 4,837 s each on 4 vCPUs (AMD EPYC, Intel Xeon).", "r²SCAN relaxation, 128 runs (168 atoms): 106 to 725 s each on 16 vCPUs (AMD EPYC, Intel Xeon).", "HSE06 single point, 4 runs (168 atoms): 511 to 561 s each on 16 vCPUs (AMD EPYC)."]}